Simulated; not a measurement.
{"subject": "Diffusion of one Pd adatom at a B step (with a triangular microfacet) of Ti(0001)", "series": ["Adatoms at a B step (with a triangular microfacet) of Ti(0001), in which the adatom changes", "Pd adatoms at a B step (with a triangular microfacet) of metals' close-packed faces, in which the substrate's metal changes"], "substrate": "The cell has Ti₁₀₈ and one adatom, in 8.70 × 20.62 Å at 90°, and is 25.3 Å high. It was cut from the hcp crystal (a = 2.901 Å in PBEsol, and r²SCAN+rVV10's c/a of 1.580), with close-packed rows along x, and its lowest 54 atoms are held. The slab is the vicinal (1 0 -1 8) face, whose straight steps have no kinks and lie only four or five rows apart. In PBEsol the slab's moments of over 0.3 μB are of both signs. The clean slab was relaxed in each semilocal method, also from one random shake, which found nothing lower by over 0.02 eV. No other reconstruction was tried, whatever the real face does.", "method": {"PBEsol": "Plane-wave PAW in the DFT code, with a cutoff of 420 eV (the middle of a smooth one), 4 × 2 k-points shifted off Γ, Gaussian smearing of 0.15 eV extrapolated to zero, and a dipole correction. Spin is collinear, with a free moment. Each site and saddle is converged to 0.03 eV/Å on DFT's own forces, and each saddle's DFT curvature along its path is negative or nearly zero, unless a doubt says otherwise. Forces had an SCF tolerance of 1e-6 eV an atom, which is looser than the default. Each energy had the default, and the program's search for lower electronic states. In a magnetic slab that search keeps the order of the slab's moments.", "r²SCAN+rVV10": "Converged in the same way at its own lattice constant (+0.9%), with a cutoff of 450 eV. PBEsol's points didn't give its barriers, so it had a search of its own, from those paths.", "RPBE": "Converged in the same way at its own lattice constant (+2.3%), with a cutoff of 420 eV. PBEsol's points didn't give its barriers, so it had a search of its own, from those paths.", "search": "The learned potential PET-MAD-S v1.6.0 and then PET-OMAD-S v1.0.0, corrected to this case's 49 PBEsol points, proposed the structures. From 21 unlike places it found 8 sites and traced 5 paths between sites, and 5 exchanges with one surface atom, of which DFT followed the lowest if it came within about 0.6 eV of the hops. Every energy here is DFT's, but which sites a saddle joins, and the stability of each point in other directions, rest on that corrected potential.", "left_out": "The energies have no zero-point or thermal part, and no spin–orbit coupling. The cell is neutral, and the surface has no defects but those named."}, "known_errors": ["Against 5 measured barriers along steps, r²SCAN+rVV10's median error is 35% (0.27 eV), and against 10 measured Ehrlich–Schwoebel barriers it is 0.15 eV (120% of their mean size), with 0.68 eV the worst. PBEsol's are 39% and 136%, and RPBE's 30% and 98%. Always guessing the median measured value would err by 18% and 0.05 eV (44%), so both miss our marks. It was noticed afterwards that one measured descent probably counts from a trap at the step's brink. Counted so, r²SCAN+rVV10's median error falls to 0.10 eV (85%), which still misses. Real steps have kinks, at which descent can be easier. On flat faces, mostly of metals, r²SCAN+rVV10's barriers have a median error of 26% against 87 measurements, which misses our mark of 20%.", "Against 26 measured adsorption energies of metal atoms, nearly all on metals, r²SCAN+rVV10's median error is 26% (0.53 eV; always guessing the measured median gives 15%), and it binds too strongly in 21. That misses our mark of 10%.", "A harder search from other starts, begun on another potential, was made for 7 random cases of this sort (1 slower one had not ended, and may do worse). It changed none of 27 barriers by over 0.03 eV, and 1 more had a value in only one of the searches. Rearranged structures are only met by chance, and it met one over 0.1 eV below the usual search's lowest in none of those cases.", "In 4 random cases at steps, one more layer with a finer k-mesh and more vacuum changed barriers by a mean of 0.02 eV (4% of their mean size) and at most 0.05 eV, and adsorption energies by a mean of 0.01 eV (1% or less of their mean size) and at most 0.01 eV. It changed one case's Ehrlich–Schwoebel barriers by more, from +0.09 to -0.06 eV by a hop, and from -0.07 to -0.16 by exchange. Wider terraces weren't tried. "], "meanings": "An adsorption energy is from the clean slab and the free atom, and is negative where the atom binds. The terrace's hop runs along the step, between the first and second rows behind the edge's own. A barrier for descending counts from the lowest site at the brink, or from the terrace's if the brink has none. An Ehrlich–Schwoebel barrier is the descent's saddle less that of the terrace's hop. In an exchange the adatom takes the place of an atom of the edge, and pushes it out to the step's foot. Exchange on the terrace and along the foot isn't covered, though on some (100) faces it is the terrace's easier move.", "energies_eV": {"barrier for hopping on the terrace": {"PBEsol": 0.174, "RPBE": 0.139}, "barrier for hopping along the step's foot": {"PBEsol": 0.015, "RPBE": 0.117}, "barrier for descending by a hop": {"PBEsol": 1.217, "r²SCAN+rVV10": 1.235, "RPBE": 1.133}, "Ehrlich–Schwoebel barrier, by a hop": {"PBEsol": 1.118, "RPBE": 0.944}, "barrier for descending by exchange": {"PBEsol": 0.303, "r²SCAN+rVV10": 0.328, "RPBE": 0.453}, "Ehrlich–Schwoebel barrier, by exchange": {"PBEsol": 0.204, "RPBE": 0.264}, "energy at the step's foot, from the terrace": {"PBEsol": -0.222, "RPBE": -0.21}, "adsorption energy at the step's foot": {"PBEsol": -5.655, "r²SCAN+rVV10": -5.541, "RPBE": -4.467}}, "not_found": ["r²SCAN+rVV10 has no barrier for hopping on the terrace, as its search found no stable site or no path for that."], "agreement_between_methods": ["The barrier for hopping along the step's foot spans 0.102 eV among these 3 methods, or 142% of their mean size.", "The adsorption energy at the step's foot spans 1.188 eV among these 3 methods, or 23% of their mean size.", "Of descent by a hop and descent by exchange, descent by exchange is lower in PBEsol, r²SCAN+rVV10 and RPBE.", "They agree on the sign of each energy that more than one of them gives."], "rates_per_second": {"about": "At 25, 100, 250 and 400 °C, for crossing one copy of that saddle from the site that its barrier counts from, by transition-state theory with no tunnelling or recrossing. Every method takes PBEsol's prefactors, which treat the adatom alone, on a held slab, as a quantum harmonic oscillator. The prefactors haven't been checked against measurements, and an error of 0.1 eV in a barrier changes a rate 49-fold at 25 °C and 5.6-fold at 400 °C.", "hopping on the terrace": {"prefactor": "2.3e12, 2.3e12, 2.3e12, 2.3e12 (from vibrations of 2.0, 2.5 and 5.1 THz at the site, and 2.3 and 4.9 THz across the saddle)", "note": "The barrier is under 3 kT from 400 °C in PBEsol and RPBE. The motion is then no longer by separate hops, and the rate is only a scale.", "PBEsol": "2.6e9, 1.0e10, 4.7e10, 1.1e11", "RPBE": "1.0e10, 3.0e10, 1.0e11, 2.0e11", "fastest_over_slowest": "3.9, 3, 2.2, 1.8"}, "hopping along the step's foot": {"prefactor": "1.4e12, 1.4e12, 1.4e12, 1.4e12 (from vibrations of 1.8, 3.0 and 3.9 THz at the site, and 3.6 and 4.0 THz across the saddle)", "note": "The barrier is under 3 kT from 25 °C in PBEsol, and from 100 °C in r²SCAN+rVV10, and from 250 °C in RPBE. The motion is then no longer by separate hops, and the rate is only a scale.", "PBEsol": "7.9e11, 8.9e11, 1.0e12, 1.1e12", "r²SCAN+rVV10": "5.6e10, 1.1e11, 2.3e11, 3.4e11", "RPBE": "1.5e10, 3.7e10, 1.1e11, 1.9e11", "fastest_over_slowest": "53, 24, 9.6, 5.8"}, "descending by a hop": {"prefactor": "1.7e12, 1.7e12, 1.7e12, 1.7e12 (from vibrations of 1.9, 2.6 and 5.0 THz at the site, and 3.8 and 4.0 THz across the saddle)", "PBEsol": "4.6e-9, 6.2e-5, 3.2e0, 1.3e3", "r²SCAN+rVV10": "2.3e-9, 3.6e-5, 2.1e0, 9.6e2", "RPBE": "1.2e-7, 8.5e-4, 2.1e1, 5.6e3", "fastest_over_slowest": "53, 24, 9.6, 5.8"}, "descending by exchange": {"prefactor": "2.3e12, 2.3e12, 2.3e12, 2.3e12 (assumed to be that for hopping on the terrace, so these rates may be tenfold off or more)", "PBEsol": "1.7e7, 1.8e8, 2.7e9, 1.2e10", "r²SCAN+rVV10": "6.5e6, 8.4e7, 1.6e9, 7.9e9", "RPBE": "5.0e4, 1.7e6, 9.7e7, 9.1e8", "fastest_over_slowest": "3.4e2, 1.1e2, 28, 13"}}, "sites_and_saddles_in_PBEsol": {"terrace site": {"nearest_neighbours_A": "1 Ti at 2.45, 1 Ti at 2.50, 1 Ti at 2.51", "distance_beyond_the_edge's_row_A": -3.5, "height_over_the_edge's_row_A": 1.92, "most_displaced_atom_of_the_slab": "Ti, by 0.10 Å", "adatom's_Hirshfeld_moment_muB_along_the_top_layer's": 0.0, "change_in_the_work_function_eV": -0.02, "atoms_around_the_adatom_A": "Pd 0.00 0.00 0.00; Ti -0.03 -1.21 -2.13; Ti 1.43 1.38 -1.52; Ti -1.47 1.37 -1.50; Ti 2.81 -1.17 -1.97; Ti -2.89 -1.18 -1.98; Ti -0.03 3.80 -1.09"}, "saddle on the terrace": {"energy_over_the_terrace_site_eV": 0.174, "nearest_neighbours_A": "1 Ti at 2.45, 2 Ti at 2.53", "distance_beyond_the_edge's_row_A": -3.96, "height_over_the_edge's_row_A": 1.96, "most_displaced_atom_of_the_slab": "Ti, by 0.10 Å", "adatom's_Hirshfeld_moment_muB_along_the_top_layer's": 0.0, "change_in_the_work_function_eV": -0.01, "adatom's_rough_share_of_the_motion_along_the_path": 0.69, "atoms_around_the_adatom_A": "Pd 0.00 0.00 0.00; Ti 0.00 1.93 -1.50; Ti 1.41 -0.72 -1.97; Ti -1.42 -0.72 -1.97; Ti 2.88 1.79 -1.37; Ti -2.89 1.79 -1.37; Ti 0.00 0.52 -3.96; Ti 0.00 -3.27 -2.48"}, "site at the brink": {"energy_over_the_terrace_site_eV": 0.075, "nearest_neighbours_A": "1 Ti at 2.44, 1 Ti at 2.50, 1 Ti at 2.52", "distance_beyond_the_edge's_row_A": -0.93, "height_over_the_edge's_row_A": 1.81, "most_displaced_atom_of_the_slab": "Ti, by 0.19 Å", "adatom's_Hirshfeld_moment_muB_along_the_top_layer's": 0.0, "change_in_the_work_function_eV": 0.03, "atoms_around_the_adatom_A": "Pd 0.00 0.00 0.00; Ti 0.04 -1.25 -2.10; Ti -1.42 1.34 -1.56; Ti 1.47 1.33 -1.55; Ti -2.82 -1.09 -1.87; Ti 2.91 -1.09 -1.88"}, "saddle of the descent by a hop": {"energy_over_the_terrace_site_eV": 1.292, "nearest_neighbours_A": "1 Ti at 2.39, 1 Ti at 2.42, 1 Ti at 2.80", "distance_beyond_the_edge's_row_A": 0.45, "height_over_the_edge's_row_A": 1.13, "most_displaced_atom_of_the_slab": "Ti, by 0.71 Å", "adatom's_Hirshfeld_moment_muB_along_the_top_layer's": 0.0, "change_in_the_work_function_eV": 0.06, "adatom's_rough_share_of_the_motion_along_the_path": 0.93, "atoms_around_the_adatom_A": "Pd 0.00 0.00 0.00; Ti 2.05 -0.21 -1.22; Ti -1.91 -0.49 -1.40; Ti 0.18 -2.37 -1.49; Ti 0.12 0.71 -2.81; Ti -1.28 -1.65 -3.67; Ti 1.69 -1.55 -3.58"}, "saddle of the descent by exchange": {"energy_over_the_terrace_site_eV": 0.378, "nearest_neighbours_A": "1 Ti at 2.48, 1 Ti at 2.53, 1 Ti at 2.66, 1 Ti at 2.67", "distance_beyond_the_edge's_row_A": -0.97, "height_over_the_edge's_row_A": 1.44, "most_displaced_atom_of_the_slab": "Ti, by 0.90 Å, with its neighbours 1 Pd at 2.48, 1 Ti at 2.57, 1 Ti at 2.62, 1 Ti at 2.84, 1 Ti at 2.86, 1 Ti at 3.05, 1 Ti at 3.06 Å", "adatom's_Hirshfeld_moment_muB_along_the_top_layer's": 0.01, "change_in_the_work_function_eV": 0.05, "adatom's_rough_share_of_the_motion_along_the_path": 0.3, "atoms_around_the_adatom_A": "Pd 0.00 0.00 0.00; Ti -0.55 2.15 -1.10; Ti 1.15 -1.50 -1.69; Ti 2.08 1.11 -1.22; Ti -1.84 -1.19 -1.52; Ti -0.34 0.07 -3.31; Ti -3.28 1.29 -1.20; Ti 0.99 2.48 -3.19"}, "site at the step's foot": {"energy_over_the_terrace_site_eV": -0.222, "nearest_neighbours_A": "1 Ti at 2.54, 1 Ti at 2.56, 1 Ti at 2.57, 1 Ti at 2.76, 1 Ti at 2.84", "distance_beyond_the_edge's_row_A": 2.1, "height_over_the_edge's_row_A": -0.18, "most_displaced_atom_of_the_slab": "Ti, by 0.31 Å", "adatom's_Hirshfeld_moment_muB_along_the_top_layer's": 0.0, "change_in_the_work_function_eV": 0.08, "atoms_around_the_adatom_A": "Pd 0.00 0.00 0.00; Ti -0.96 1.59 -1.73; Ti -1.01 -2.35 -0.18; Ti 0.56 -1.03 -2.28; Ti 1.93 1.30 -1.48; Ti 1.94 -2.06 -0.26; Ti -2.34 -0.98 -2.09; Ti 0.52 3.96 -1.02; Ti 0.57 1.14 -3.95"}, "saddle along the step's foot": {"energy_over_the_terrace_site_eV": -0.207, "nearest_neighbours_A": "1 Ti at 2.45, 1 Ti at 2.47, 1 Ti at 2.57, 1 Ti at 2.89", "distance_beyond_the_edge's_row_A": 2.04, "height_over_the_edge's_row_A": -0.26, "most_displaced_atom_of_the_slab": "Ti, by 0.41 Å", "adatom's_Hirshfeld_moment_muB_along_the_top_layer's": 0.0, "change_in_the_work_function_eV": 0.07, "adatom's_rough_share_of_the_motion_along_the_path": 0.79, "atoms_around_the_adatom_A": "Pd 0.00 0.00 0.00; Ti -0.49 1.69 -1.71; Ti -0.51 -2.42 -0.02; Ti 1.01 -0.98 -2.15; Ti -1.88 -0.94 -1.97; Ti 2.35 1.33 -1.38; Ti 2.37 -2.07 -0.17; Ti -3.40 1.40 -1.41; Ti -3.40 -2.15 -0.16; Ti 1.04 1.15 -3.88"}}, "clean_surface": {"work_function_eV": {"PBEsol": 4.04, "r²SCAN+rVV10": 3.88, "RPBE": 3.73}, "largest_Hirshfeld_moment_of_an_atom_muB": {"PBEsol": 0.6, "r²SCAN+rVV10": 1.8, "RPBE": 1.23}}, "free_atom": {"moment_muB": {"PBEsol": 0.0, "r²SCAN+rVV10": 0.0, "RPBE": 0.0}}, "run_times": ["r²SCAN+rVV10 relaxation of a bulk metal in the DFT code (2 atoms): 12 s on 8 vCPUs (AMD EPYC).", "r²SCAN+rVV10 relaxation of a clean slab (108 atoms): 9,922 s on 16 vCPUs (AMD EPYC).", "PBEsol relaxation of a bulk metal in the DFT code (2 atoms): 9 s on 8 vCPUs (AMD EPYC).", "PBEsol relaxation of a clean slab, 2 runs (108 atoms): 1,695 to 2,604 s each on 16 vCPUs (AMD EPYC, Intel Xeon).", "search for sites and paths on the learned potential PET-MAD-S v1.6.0 (109 atoms): 948 s on 8 vCPUs (AMD EPYC).", "PBEsol single points that steer the search in the DFT code, 9 runs (109 atoms): 37 to 52 s each on one H100.", "search for sites and paths on the learned potential PET-OMAD-S v1.0.0, corrected to the DFT points so far, 14 runs (109 atoms): 325 to 738 s each on 8 vCPUs (AMD EPYC, Intel Xeon).", "PBEsol points that settle a minimum, and its search for lower states, in the DFT code, 5 runs (109 atoms): 66 to 95 s each on one H100.", "PBEsol points that settle a saddle, and its search for lower states, in the DFT code, 5 runs (109 atoms): 78 to 159 s each on one H100.", "PBEsol single point of a clean slab, with the search for lower states, in the DFT code (108 atoms): 4,026 s on 16 vCPUs (Intel Xeon 6975P-C).", "PBEsol states of a free atom in the DFT code (1 atoms): 14 s on 8 vCPUs (AMD EPYC).", "PBEsol single points for the adatom's vibrations in the DFT code, 6 runs (109 atoms): 55 to 65 s each on one H100.", "r²SCAN+rVV10 single point of a clean slab, with the search for lower states, in the DFT code (108 atoms): 2,130 s on 16 vCPUs (AMD EPYC).", "r²SCAN+rVV10 states of a free atom in the DFT code (1 atoms): 108 s on 8 vCPUs (AMD EPYC).", "r²SCAN+rVV10 points that settle a minimum, and its search for lower states, in the DFT code, 7 runs (109 atoms): 75 to 157 s each on one H100.", "r²SCAN+rVV10 points that settle a saddle, and its search for lower states, in the DFT code, 14 runs (109 atoms): 99 to 374 s each on one H100.", "r²SCAN+rVV10 single points that steer the search in the DFT code, 7 runs (109 atoms): 32 to 90 s each on one H100.", "RPBE relaxation of a bulk metal in the DFT code (2 atoms): 9 s on 8 vCPUs (AMD EPYC).", "RPBE relaxation of a clean slab, 2 runs (108 atoms): 930 to 3,519 s each on 16 vCPUs (Intel Xeon).", "RPBE single point of a clean slab, with the search for lower states, in the DFT code (108 atoms): 2,625 s on 16 vCPUs (AMD EPYC 9755).", "RPBE states of a free atom in the DFT code (1 atoms): 18 s on 8 vCPUs (AMD EPYC).", "RPBE points that settle a minimum, and its search for lower states, in the DFT code, 3 runs (109 atoms): 68 to 94 s each on one H100.", "RPBE points that settle a saddle, and its search for lower states, in the DFT code, 7 runs (109 atoms): 66 to 95 s each on one H100.", "RPBE single points that steer the search in the DFT code, 3 runs (109 atoms): 17 to 45 s each on one H100."]}